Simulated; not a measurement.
{"formula": "RbMnBr2F", "space_group": "P4/mmm", "property": "Bader charges", "method": {"name": "r²SCAN+U+rVV10 (U = 1.7 eV on Mn), with Bader's analysis of the density", "program": "our DFT code", "known_error": "In our tests on over 100 crystals, our DFT code's and VASP's mean charges of an element differed by 0.01 e in the median, and by about 0.3 e at most, in perchlorates, where our DFT code's match a calculation with all the electrons."}, "notes": ["A Bader charge is not an oxidation state: in a salt it's usually smaller, and in an alloy it also counts how the atoms share the space.", "Our own script averages the atoms' charges, and gives any maximum of the density on a bond between two like atoms of a non-metal or metalloid to those atoms.", "The remaining notes are on the crystal's structure and ground state.", "In our tests on five chlorides and bromides, the gap in r²SCAN with a U was up to 1.5 eV too narrow. We have tested no fluoride, whose gap may be several eV too narrow.", "r²SCAN+U+rVV10 can choose the wrong magnetic order, or give one to a crystal that really has none."], "structure": {"cell": {"a": 5.514, "c": 4.084}, "sites": [["Rb", "1a", 0, 0, 0], ["Mn", "1d", 0.5, 0.5, 0.5], ["Br", "2e", 0, 0.5, 0.5], ["F", "1c", 0.5, 0.5, 0]], "relaxed_in": "r²SCAN+U+rVV10 (U = 1.7 eV on Mn)", "starting_structure": "a calculated one from the Alexandria database"}, "values": {"mean_charges_e": {"Rb": 0.84, "Mn": 1.5, "Br": -0.76, "F": -0.83}, "mean_basin_volumes_Å3": {"Rb": 26.1, "Mn": 11.7, "Br": 35.0, "F": 16.5}}, "ground_state": {"method": "r²SCAN+U+rVV10", "program": "our DFT code", "energy_above_hull_meV_per_atom": 25, "magnetic_order": "antiferromagnetic"}, "run_times": {"this_property": ["Our DFT code, r²SCAN+U+rVV10 single point with Bader charges (10 atoms, 192 k-points, spin-polarised): 55 s on 4 vCPUs (Intel Xeon)."]}}